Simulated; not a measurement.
{"fragment": "Si3H8", "formula": "Si3H8", "covered_by": "PF3*, 5 in the cell, or 4.0 a nm²", "face": "tetragonal MoSi₂(112)", "about": "Part of a network of reactions for the thermal atomic layer deposition of MoSi2 on itself. The slab was cut from the crystal at rev-vdW-DF2's lattice (a = 3.215, c = 7.867 Å), and is 8.3 Å thick, with its lowest 57% of atoms held and Si outermost. In rev-vdW-DF2 it had the lowest surface energy of 19 endings of 9 low-index faces that aren't polar, each in its smallest cell, at chemical potentials midway between those of the film's equilibria with its two neighbouring solids. In rev-vdW-DF2's tests of this slab with Cl, CO and an adatom, a finer k-mesh than the energies' moved an energy of adsorption by up to 0.02 eV (1.8%), a wider cell (where the site was the same) by 0.03 eV (2.3%), and more held layers by 0.09 eV (7.4%), where the percentages are of those energies' mean size. Its outer atoms shift off their symmetric places, in patterns that lie within 0.02 eV a cell of one another. The film is taken to be this form of the crystal, though it may grow in another, or be amorphous.", "method": "Plane-wave PAW DFT in our DFT code. rev-vdW-DF2 made the structures and vibrations, from starts that learned potentials proposed, and r²SCAN+rVV10, optB88-vdW and RPBE are single points on those structures. optB88-vdW is close kin to rev-vdW-DF2, so their agreement shows little. RPBE has no dispersion, so it binds large fragments too weakly, to the slab and to each other. A star marks what is adsorbed. Energies are electronic, with no zero-point energy unless they say so. PET-MAD ran with D3 dispersion. The slab is Mo24Si60, with its lowest 48 atoms held, in a cell of 1.24 nm² by 30 Å, with a dipole correction. Its k-mesh is 2×2 shifted for structures and 3×3 for energies, which are extrapolated from a Gaussian smearing of 0.2 eV. Each energy had a search for lower electronic states. rev-vdW-DF2's also tested for a magnet, and the other methods have spin only where it found one. In a bond or a structure the slab's atoms are marked (s) and the layer's (l), and z is from the slab's highest atom under the layer alone. Atoms count as bonded within 1.22 times the sum of their covalent radii plus 0.1 Å, and hollows of different stacking aren't told apart. Wavenumbers are with the slab held still, so by the reduced mass the stretch of a bond to one of its atoms is too low, by up to about half where that atom is much the lighter. The layer is held still too, so the stretch of a heavy atom's bond to one of its light atoms can be several times too low. The layer's copies are spectators, and whatever the equation names is added to them. Every structure has that same count, which stay whole on the slab but are arranged anew, and its energy is taken against the layer alone, as its own search arranged it, which needn't be the lowest way. What is added can squeeze the spectators into the rest of a small cell, which can cost more than on a wide face at this coverage. Only a metal atom that is added, bare or in a complex, may bond to spectators, and not if one of its ligands is their like. Any other bond to one counts as another species, and so as another step. Whether such a layer would form, or last at a process's temperature, isn't tested here.", "the_layer_alone_in_rev-vdW-DF2": {"copies_by_their_bonds": {"P to 1 Si": 3, "P to 1 Mo and 1 Si": 2}}, "known_errors": ["Against 9 binding energies of H, O and small molecules on Ru, Rh and Ir, derived from measurements, the mean absolute error was 0.33 eV (29% of the mean size) in rev-vdW-DF2, 0.49 (43%) in r²SCAN+rVV10, 0.33 (29%) in optB88-vdW and 0.29 (25%) in RPBE. In rev-vdW-DF2, all of them were too strong. RPBE's error is mostly that of NH₃ and two alkanes, which it binds too weakly or not at all. In rev-vdW-DF2, 7 differences between them of over 0.2 eV (0.61 on average) were 25% off, and 100% had the right sign. So rev-vdW-DF2 missed our pass mark (0.2 eV and 25%, with differences under 50% off and 85% right in sign). Trends between faces are barely tested. No measured case had a halogen, a precursor or a large ligand, or was on Mo or a compound.", "That check is of clean faces. Among spectators only two values were checked, water's binding among O on Ru and CO's barrier to burning among O on Rh (with 0.44 of a layer, against the measured 0.5), and the mean absolute error was 0.18 eV (20% of the mean size) in rev-vdW-DF2, 0.33 (37%) in r²SCAN+rVV10, 0.18 (21%) in optB88-vdW and 0.27 (30%) in RPBE. These are too few for a pass.", "A lower arrangement may exist. A fragment that is no step's reactant has seldom had such a start.", "Of 161 random states and tops on covered faces, a search twice as long from another seed found one lower by over 0.1 eV for 29 (18%), by 1.12 eV at most, and only a higher one for 25. It found one for 1 of the 2 that had none.", "In 14 random cases with no spin in the narrower cells, VASP's r²SCAN+rVV10 gave the saddles' heights over their two ends within 0.008 eV of this program's on average (1.0% of their mean size), and 0.04 eV at worst."], "search": "The learned potential PET-MAD relaxed 56 starts, and then 64 changes to the lowest. The starts brought the free molecule down onto the layer or into a hole in it, or took its poses from the clean face, so a lower form may lie behind a barrier. Some were set aside, as a spectator rose out of contact with the slab (15 starts); a spectator broke up (5 starts); two spectators came within bonding distance (3 starts). Another learned potential relaxed the lowest again. DFT relaxed 6 of the proposed structures.", "reaction": "Si3H8(g) → Si3H8*", "its_energy_eV": {"covered": {"rev-vdW-DF2": -0.53, "r²SCAN+rVV10": -0.54, "optB88-vdW": -0.69, "RPBE": 0.27, "range": "0.96 eV, 189% of their mean size (0.16 eV without RPBE)", "signs": "differ, but only by RPBE's"}, "clean": {"rev-vdW-DF2": -0.55, "r²SCAN+rVV10": -0.53, "optB88-vdW": -0.64, "RPBE": 0.28}}, "rise_from_the_clean_face_eV": {"rev-vdW-DF2": 0.02, "r²SCAN+rVV10": -0.02, "optB88-vdW": -0.05, "RPBE": 0.0, "range": "0.07 eV, of values near zero (0.07 eV without RPBE)", "signs": "too near zero to tell"}, "in_rev-vdW-DF2": {"bonded": "no bond to the slab", "bonded_on_the_clean_face": "no bond to the slab", "bonds_to_the_slab_Å": "none, and the nearest contact is 2.02 Å", "own_bonds_Å": {"Si1–H2": 1.49, "Si1–H3": 1.49, "Si1–H4": 1.55, "Si1–Si5": 2.35, "Si5–H6": 1.5, "Si5–H7": 1.49, "Si5–Si8": 2.35, "Si8–H9": 1.49, "Si8–H10": 1.49, "Si8–H11": 1.49}, "bader_charge_e": 0.1, "bader_charges_e": {"Si1": 1.76, "Si5": 1.35, "Si8": 2.02}, "work_function_eV": {"the_layer_alone": 5.22, "with_it": 4.75}, "wavenumbers_cm-1": "34 36 55 71 80 86 110 132 247 318 377 417 436 450 550 578 675 681 798 847 861 888 908 918 920 1765 2128 2153 2160 2162 2166 2190 2199", "to_the_nearest_spectators_Å": ["H7–F(l) 2.69", "H11–F(l) 2.80", "H3–F(l) 3.07"], "structure_Å": "Si1 0.00 0.00 3.10; H2 0.61 1.27 3.58; H3 -1.40 0.27 2.67; H4 0.76 -0.35 1.80; Si5 0.29 -1.76 4.62; H6 -0.65 -1.49 5.76; H7 -0.12 -3.05 3.98; Si8 2.50 -1.82 5.41; H9 2.60 -2.79 6.54; H10 2.87 -0.46 5.90; H11 3.43 -2.23 4.32; F(l) 0.37 -4.42 1.72; F(l) 3.54 -1.23 1.70; F(l) -4.40 0.25 2.02"}, "doubts": ["Some of these results are doubtful; see the notes after them."], "notes_on_the_results": {"doubts": ["Si3H8*, with the layer, moves an atom of the slab by about 1.22 Å, so it doesn't simply lie on the face as that was cut.", "In rev-vdW-DF2 3 of 6 starts of Si3H8* didn't stay as they were. The lowest of those bonded to a spectator, or changed or pushed off one, 0.39 eV above the given state."]}, "run_times": ["a search for a fragment's layers with the learned potential PET-MAD (112 atoms): 2,084 s on 16 vCPUs (AMD EPYC).", "anneals by molecular dynamics, and relaxations with a learned potential, and not DFT (104 atoms): 115 s on one shared H100.", "relaxations with a learned potential, and not DFT, 2 runs (104 to 115 atoms): 1 to 2 s each on one shared H100.", "rev-vdW-DF2 relaxation of a slab in our DFT code, 11 runs (104 to 115 atoms): 227 to 1,654 s each on 16 vCPUs (AMD EPYC, Intel Xeon).", "rev-vdW-DF2 single point on a slab in our DFT code, with a search for lower electronic states, 6 runs (104 to 115 atoms): 24 to 405 s each on 16 vCPUs (AMD EPYC, Intel Xeon).", "a search for a fragment's poses with the learned potential PET-MAD (95 atoms): 628 s on 16 vCPUs (AMD EPYC).", "a search for a fragment's poses among spectators with the learned potential PET-MAD (115 atoms): 769 s on 16 vCPUs (AMD EPYC).", "r²SCAN+rVV10 single point on a slab in our DFT code, with a search for lower electronic states, 3 runs (104 to 115 atoms): 157 to 311 s each on 16 vCPUs (AMD EPYC, Intel Xeon).", "optB88-vdW single point on a slab in our DFT code, with a search for lower electronic states, 3 runs (104 to 115 atoms): 44 to 75 s each on 16 vCPUs (AMD EPYC, Intel Xeon).", "RPBE single point on a slab in our DFT code, with a search for lower electronic states, 3 runs (104 to 115 atoms): 44 to 144 s each on 16 vCPUs (AMD EPYC, Intel Xeon).", "rev-vdW-DF2 force constants of an adsorbate by finite differences in our DFT code, 2 runs (115 atoms): 634 to 840 s each on 16 vCPUs (AMD EPYC)."]}